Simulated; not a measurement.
{"formula": "ScMgNi10", "space_group": "Pmmm", "property": "plasma frequency and Fermi velocity", "method": {"name": "r²SCAN", "program": "The DFT code and BoltzTraP2 26.3.1", "known_error": "In our tests on 28 metals, its plasma frequencies missed the measured ones by 13% in the median and were mostly too high, most of all in the magnets Fe and FeSn, at 1.7 and 2.6 times the measured."}, "notes": ["BoltzTraP2 interpolated the bands from 11520 irreducible k-points. The sums over the Fermi surface are at 300 K, without spin–orbit coupling. The plasma frequency is Drude's, unscreened. All electrons are taken to have one mean free path λ, which isn't calculated. Correlations that make electrons heavier are left out.", "These are the figures of the magnetic order that is given, and can change much with that order.", "The remaining notes are on the crystal's structure and ground state.", "r²SCAN can give a metal moments that are too large, or that the real one lacks, and can choose the wrong order."], "structure": {"cell": {"a": 3.924, "b": 4.695, "c": 8.115}, "sites": [["Sc", "1a", 0, 0, 0], ["Mg", "1g", 0, 0.5, 0.5], ["Ni", "1d", 0.5, 0, 0.5], ["Ni", "1f", 0.5, 0.5, 0], ["Ni", "2q", 0, 0, 0.3341], ["Ni", "2r", 0, 0.5, 0.1679], ["Ni", "4v", 0.5, 0.2493, 0.2491]], "relaxed_in": "r²SCAN", "starting_structure": "a calculated one from the Alexandria database"}, "values": {"plasma_frequency_eV": 4.33, "rms_fermi_velocity_1e5_m_per_s": 3.36, "resistivity_times_mean_free_path_1e-16_ohm_m2": 10.3, "lowest_plasma_frequency_eV": 4.05, "highest_plasma_frequency_eV": 4.59, "resistivity_times_mean_free_path_along_best_axis_1e-16_ohm_m2": 8.34, "resistivity_times_mean_free_path_along_worst_axis_1e-16_ohm_m2": 12.5, "spin_polarisation_of_current_percent": 17}, "ground_state": {"method": "r²SCAN", "program": "dft", "energy_above_hull_meV_per_atom": 72, "magnetic_order": "ferromagnetic"}, "notes_on_the_results": {"notes": ["The plasma frequency is 4.59 eV along a, 4.35 along b and 4.05 along c, with a root mean square of 4.33.", "The resistivity times λ is 8.34 × 10⁻¹⁶ Ω m² along a, 10.9 along b and 12.5 along c, with a harmonic mean of 10.3.", "The mean plasma frequency is 3.31 eV for the majority spin and 2.80 eV for the minority spin, which add in squares. In these sums the two spins have 0.17 and 0.62 states per eV and atom, with root-mean-square velocities of 5.55 and 2.45 × 10⁵ m/s. With one relaxation time, the current's spin polarisation is 17%, in favour of the majority spin."]}, "run_times": {"this_property": ["r²SCAN single point with band energies, 57 runs (12 atoms, 600 k-points, spin-polarised): from 15 s (bands at 92 k-points) to 2.2 min (bands at 320 k-points) on 16 vCPUs, summing to 45 min.", "BoltzTraP2, band interpolation and Boltzmann transport, 4 runs (12 atoms, 23 bands): from 9 s (92 irreducible k-points) to 21 s (1,578 irreducible k-points) on 4 vCPUs (AMD EPYC), summing to 52 s.", "BoltzTraP2, band interpolation and Boltzmann transport, 2 runs (12 atoms, 23 bands): 71 s (4,199 irreducible k-points) and 9.6 min (11,520 irreducible k-points) on 32 vCPUs (AMD EPYC).", "Together these used 18 vCPU-hours."]}}